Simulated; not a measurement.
{"formula": "CuAlO2", "space_group": "R-3m", "property": "large polarons", "method": {"name": "r²SCAN, by Fröhlich's model and Feynman's solution of it, from the band masses, the Born charges and the vibrations at Γ", "program": "dft", "known_error": "In our tests on six simple semiconductors and halides, the electrons' coupling lay within 20% of the value that follows from measurements in five (listed by Devreese, arXiv:cond-mat/0004497) and was half of it in CuCl (whose measured phonon we took from memory), and holes, edges of d or f bands and compounds of Pb, Bi or Po weren't tested."}, "notes": ["Masses are in electron masses, at the polar phonons' energy from each band edge, and α is the Fröhlich coupling. The model leaves out short-range forces, which can trap a carrier whatever its α.", "Here k is in the reciprocal vectors of the cell that is given.", "The remaining notes are on the crystal's structure and ground state.", "r²SCAN puts Cu's and Ag's filled d levels too high, so such a compound's gap is typically 0.8 to 1.5 eV too narrow, and can close."], "structure": {"cell": {"a": 2.845, "c": 16.943}, "sites": [["Cu", "3a", 0, 0, 0], ["Al", "3b", 0, 0, 0.5], ["O", "6c", 0, 0, 0.1098]], "relaxed_in": "r²SCAN", "starting_structure": "a calculated one from the Materials Project"}, "values": {"electron_frohlich_coupling": 0.93, "electron_polaron_binding_meV": 78, "electron_polaron_mass_m_e": 0.92, "hole_frohlich_coupling": 2.07, "hole_polaron_binding_meV": 182, "hole_polaron_mass_m_e": null, "mean_longitudinal_polar_phonon_meV": 85}, "ground_state": {"method": "r²SCAN", "program": "dft", "energy_above_hull_meV_per_atom": 0, "magnetic_order": "none"}, "notes_on_the_results": {"notes": ["ε∞ is 5.25 and ε₀ is 9.05, and 1/ε∞ − 1/ε₀, as a mean over directions, is 0.0800. The longitudinal polar modes that screen most lie between 72 and 106 meV.", "Electrons, at Γ: the conductivity mass is 0.76, and α uses ⟨√m⟩² = 0.82. Summed over the polar modes, α is 0.93, and with a mean phonon of 83 meV the length √(ħ/2mω) is 7.5 Å. The polaron is bound by 78.2 meV, and its mass is 0.92. With the band's anisotropy, the coupling adds to the polaron's mass, to first order, as α = 1.07 would in a round band. By direction and band, the masses run from about 0.39 to 1.3 or more, so one mass stands for them only roughly.", "Holes, at a point near k = (0.2, 0.4, 1): the conductivity mass is 2.6, and α uses ⟨√m⟩² = 4.1. Summed over the polar modes, α is 2.07, and with a mean phonon of 85 meV the length √(ħ/2mω) is 3.3 Å. The polaron is bound by 182 meV, and its mass is 5.0. With the band's anisotropy, the coupling adds to the polaron's mass, to first order, as α = 3.24 would in a round band. By direction and band, the masses run from about 0.96 to 19 or more, so one mass stands for them only roughly. So heavy a carrier, with so short a length, may really be a small polaron, which this model doesn't describe. Many carriers would lie further from the edge than the band was followed, so the conductivity mass and the polaron's mass are rough. By another interpolation of the bands, summed over the whole zone with any other valleys, the conductivity mass is about 2.4 instead, so the polaron's mass counts as no value.", "Each band within 0.12 eV of an edge is calculated out to 0.4 Å⁻¹ from it, and interpolated smoothly between the calculated directions. The conductivity mass is from the carriers' mean squared speed in those bands, by Boltzmann's weights. Their kT is set to two fifths of the phonons' energy, so that a parabolic band's current would be carried at that energy.", "For the coupling and the range of masses, a band is taken as a parabola in each direction, which understates α and the polaron's mass where it flattens further out. Where it doesn't reach the phonons' energy, the parabola is fitted where it comes nearest to that, and is rough. In the coupling, a split-off band counts by its Boltzmann factor at 300 K, or is left out if it's over 0.04 eV away and flat in some direction. A polaron's mass is the conductivity mass times the factor that Feynman's whole solution gives for the ellipsoid that best fits its band."]}, "run_times": {"this_property": ["r²SCAN DFPT Γ-point phonons, permittivity and Born charges with their ground state (4 atoms, 400 k-points, 400-point k-mesh for the field's response in a reduced basis): 1.9 min on 4 vCPUs (AMD EPYC).", "r²SCAN single point with band energies, 13 runs (4 atoms, 256 k-points): from 2 s (bands at 56 k-points) to 5 s (bands at 30 k-points) on 4 vCPUs, summing to 41 s.", "Together these used 10 vCPU-minutes."]}}